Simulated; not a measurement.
{"formula": "Sn2P2Se6", "space_group": "P2_1/c", "property": "point defect", "of": {"defect": "Cl on Se's site", "site": ["Se", "4e", 0.1048, 0.1881, 0.9412]}, "method": {"name": "r²SCAN+rVV10 supercell at one k-point, searched from several starting structures in PBEsol, corrected for its size, and set against HSE06's band edges", "program": "VASP 6.6.1, with our DFT code for the band edges and the permittivity, and pydefect 0.10.1 for the correction"}, "notes": ["Only the nearest neighbours are listed, so longer bonds may be left out.", "The remaining notes are on the crystal's structure and ground state.", "The gap in r²SCAN+rVV10 is typically 20 to 30% too narrow, by our tests."], "caution": "Some of these results are doubtful; see the notes after them.", "structure": {"cell": {"a": 6.852, "b": 7.673, "c": 11.909, "beta": 124.36}, "sites": [["Sn", "4e", 0.2482, 0.128, 0.2891], ["P", "4e", 0.1224, 0.6062, 0.0673], ["Se", "4e", 0.1048, 0.1881, 0.9412], ["Se", "4e", 0.2912, 0.6985, 0.9646], ["Se", "4e", 0.3783, 0.0065, 0.7669]], "relaxed_in": "r²SCAN+rVV10", "starting_structure": "a measured one from the Crystallography Open Database"}, "values": {"host_band_gap_eV": 1.71, "stable_charges": [1, -1], "further_charges_may_be_stable": true, "transition_levels": [{"charges": "+1/-1", "above_valence_band_eV": 0.93, "below_conduction_band_eV": 0.78}], "formation_energy_with_fermi_level_at_valence_band_top_eV": {"+1": -0.14, "-1": 1.73}, "formation_energy_with_fermi_level_in_mid_gap_eV": 0.71, "growth_for_these_energies": {"favours_the_defect": "most", "chemical_potentials_from_elements_at_0_K_eV": {"Cl": -1.36, "Se": -0.2}, "in_equilibrium_with": ["the phases into which the crystal would decompose, in its place", "solid SnSe₂ from the Materials Project", "solid SnCl₂ from the Materials Project"]}}, "ground_state": {"method": "r²SCAN+rVV10", "program": "our DFT code", "energy_above_hull_meV_per_atom": 12, "magnetic_order": "none"}, "notes_on_the_results": {"notes": ["Charges from +1 to −1 were calculated, in a supercell of 60 atoms whose images lie 10.3 Å apart. There, at one mean-value k-point, away from Γ, VASP relaxed twelve defect structures with PBEsol, and then, with r²SCAN+rVV10, the best at each charge that the defect held. A relaxation stops, often at its first step in the second functional, once it is predicted to gain under 4 meV more in the first or 8 meV in the second, and that gain is counted. One that runs out of steps may have up to 50 meV left. The size correction (after Kumagai and Oba) uses a static permittivity of 29 to 60 by axis. Of three sites it is on the one that is lowest at a charge of +1, by 0.17 and 0.34 eV in PBEsol. Its other charges were started only there, and on another site its levels may differ.", "Aligned by the mean electrostatic potential, HSE06's valence-band top lies 0.19 eV below r²SCAN+rVV10's, and its conduction-band bottom 0.17 eV above r²SCAN+rVV10's, whose gap is 1.35 eV with the supercell's settings. These values leave out spin–orbit coupling, which narrows the ground state's gap by 0.03 eV. Unless it is said below, a deep level stays put while those edges move, so its depth changes by that edge's shift.", "The level (+1/−1) is where those two charges cross, but the charge 0 may be stable between them, since the search for a trapped electron found only one that has at most a quarter of its orbital on any one atom, and whose depth this method can't give. Such a carrier can still be a small polaron that one atom shares with its neighbours. By r²SCAN or r²SCAN+rVV10, with the self-interaction taken out, most that we examined had over two thirds of their orbital on seven atoms. The charge of −1 may not be stable at all, since the state at a charge of 0 may lie lower.", "At a charge of +1, it has 1 P at 2.06 Å, where Se had 1 P at 2.18 Å, and lies 0.3 Å off the site. At a charge of −1, it has 1 Sn at 2.53 Å and 1 P at 3.07 Å, where Se had 1 P at 2.18 Å, and lies 0.8 Å off the site.", "These energies put the crystal 12 meV per atom above its competing phases of other formulas, which is within the functional's error, so it is taken as level with them, which narrows the chemical potentials' range or fixes them.", "These further numbers aren't settled. A state at a charge of 0 isn't counted, since a carrier might trap itself more deeply. If it is counted, then by r²SCAN+rVV10's own states, at +1, 0 and −1, the metastable (+1/0) lies 0.40 eV below the conduction-band bottom. At a charge of 0 the search for a trapped electron found one that is bound by 0.35 eV, but only 24% of it lies on its leading atom. The distortion that traps the electron costs 1.02 eV, so that its light would peak at 0.34 eV.", "Cl₂ is taken as no richer than at 1000 K and 1 bar, and all else is at 0 K. With the Fermi level less than 0.14 eV above the valence-band top its energy is below zero, so it would form until it had pushed the Fermi level back.", "Another form of this crystal is 2 meV per atom lower, so this one may be unstable to a distortion that this supercell can't hold."], "on_the_method": {"known_error": "Twenty donors' levels were 0.15 eV from measured ones on average, but the seven deeper than 0.1 eV were 0.4 off and the worst 1.4; formation energies were 0.5 eV off for Schottky and Frenkel pairs, nearly all in halides, and a like calculation of neutral oxygen vacancies was 0.8 eV off."}}, "run_times": {"this_property": ["Our DFT code, r²SCAN single point (20 atoms, 24 k-points): 20 s on 4 vCPUs (AMD EPYC).", "Our DFT code, r²SCAN single point (20 atoms, 72 k-points): 13 s on 16 vCPUs (AMD EPYC).", "Our DFT code, r²SCAN single point with band energies, 3 runs (20 atoms, 24 k-points): from 14 s (bands at 44 k-points) to 22 s (bands at 71 k-points) on 16 vCPUs (AMD EPYC), summing to 52 s.", "Our DFT code, HSE06 single point with band energies (20 atoms, 36 k-points, bands at 6 k-points): 5.8 min on 32 vCPUs (AMD EPYC).", "Our DFT code, r²SCAN single point with band energies (20 atoms, 36 k-points, bands at 4 k-points): 24 s on 4 vCPUs (AMD EPYC).", "Our DFT code, r²SCAN DFPT Γ-point phonons, permittivity and Born charges with their ground state (20 atoms, 36 k-points, further k-points of its own for the field's response): 3.4 min on 16 vCPUs (AMD EPYC).", "Our DFT code, r²SCAN DFPT Γ-point phonons with their ground state (20 atoms, 120 k-points): 3.2 min on 16 vCPUs (AMD EPYC).", "pydefect, finite-size charge corrections, 27 runs: 2 to 5 s each on 4 vCPUs, summing to 83 s.", "Its runs, timed or not, include those on the perfect crystal, and any on an element, but not those behind its hull of competing phases."]}}